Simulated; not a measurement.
{"formula": "BaInCr2O8", "space_group": "P-3", "property": "band gap", "method": {"name": "HSE06, without phonons or spin–orbit coupling", "program": "The DFT code, with its own PAW data", "known_error": "In our tests on 44 magnetic insulators of 3d metals, HSE06 missed the measured gap, mostly an edge of absorption, by 0.7 eV on average, and was usually too wide."}, "notes": ["HSE06 can hold up moments and open a false gap in a compound that is really a metal, as many with one d electron or a mixed valence are.", "HSE06 with spin–orbit coupling isn't set up here for magnets.", "Spin–orbit coupling, which is left out, may change this gap.", "The remaining notes are on the crystal's structure and ground state.", "r²SCAN+U can choose the wrong magnetic order, or give one to a crystal that really has none."], "caution": "The crystal's structure or ground state is in some doubt; see the notes after the results.", "values": {"band_gap_eV": 0.51, "gap_type": null, "least_direct_gap_eV": null, "band_gap_with_spin_orbit_eV": null, "sizes_of_the_largest_moments_within_atomic_spheres_μB": {"Cr": 0.77}}, "structure": {"cell": {"a": 5.291, "c": 7.578}, "sites": [["Ba", "1a", 0, 0, 0], ["In", "1b", 0, 0, 0.5], ["Cr", "2d", "1/3", "2/3", 0.2524], ["O", "2d", "1/3", "2/3", 0.037], ["O", "6g", 0.0699, 0.3371, 0.318]], "relaxed_in": "r²SCAN+U (U = 1 eV on Cr)", "starting_structure": "a calculated one from the Alexandria database"}, "ground_state": {"method": "r²SCAN+U", "program": "dft", "energy_above_hull_meV_per_atom": 86, "band_gap_eV": 0.0, "magnetic_order": "ferromagnetic"}, "notes_on_the_results": {"notes": ["By itself the majority spin has a gap of 0.51 eV, and the minority spin one of 2.98.", "The band edges were sought over the whole zone, but the least direct gap wasn't.", "HSE06's state is the lowest that the DFT code found in a search among other orbitals, spin states and valences, in the ground state's cell and magnetic order.", "It lies 5.1 meV per atom below the state that HSE06 reaches without a search, which has no gap.", "Atoms of Cr whose moments are alike in size in r²SCAN+U, at about 0.43 μB, have from 0.06 to 0.77 μB in it.", "Its electrons have less symmetry than the structure, which wasn't relaxed in that state.", "A distortion would probably widen the gap.", "The search can miss a lower state, and doesn't try orders of the charges or orbitals that need a larger cell.", "The gap is from a k-mesh of 90 points, and changes by under 1% on one of 224.", "The structure was relaxed as a metal's, since r²SCAN+U leaves it no gap.", "The remaining notes are on the crystal's structure and ground state.", "In its magnetic order, a distortion strains the crystal by up to 0.9% and shifts atoms by up to 0.09 Å, which is averaged out in the structure that is given.", "The ground state's Fermi level lies about 0.3 eV above a gap of about 2.4 eV, with 1 electron between them for every 12 atoms.", "The crystal comes out as a metal with its U, which suits insulators: a U favours moments, and an order of charges or orbitals that would open a gap can be missed."]}, "run_times": {"this_property": ["HSE06 single point (12 atoms, 90 k-points, spin-polarised): 64 s on 16 vCPUs (Intel Xeon).", "HSE06 search for a lower state of the electrons (12 atoms, 90 k-points, spin-polarised): 14 min on 16 vCPUs (Intel Xeon).", "HSE06 single point with a search for the band edges (12 atoms, 90 k-points, spin-polarised): 90 s on 16 vCPUs (Intel Xeon).", "HSE06 single point with a search for the band edges, on a denser k-mesh (12 atoms, 224 k-points, spin-polarised): 3.7 min on 16 vCPUs (Intel Xeon).", "Together these used 5.5 vCPU-hours."]}}